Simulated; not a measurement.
{"formula": "SnO2", "space_group": "P4_2/mnm", "property": "a dopant's or impurity's charge states, levels and formation energy", "of": {"defect": "Au on Sn's site"}, "series": ["Guests on Sn's site in SnO2 (P4_2/mnm)", "Au on Sn's site in different crystals"], "results": {"r²SCAN": {"method": {"name": "r²SCAN supercell at one k-point, searched from several starting structures in PBEsol, corrected for its size, and set against HSE06's band edges, with the energies of the states that are stable or nearly so from a larger supercell of 144 atoms", "program": "VASP 6.6.1 for the supercells and the alignment of the band edges, and our DFT code for the host's permittivities, gap in HSE06 and competing phases, with our own scripts for the search, the relaxations and the size correction", "known_error": "As it's run here, against 33 measured levels of 4d and 5d metals on a site (21 in Si or Ge), this method was 0.18 eV off on average, or 14% of the gap (35% at worst), and mostly too high, where guessing mid-gap is 26% off. Any that it didn't find in the gap (5) count as at its edge. That passed our mark. The tests of the method as it's run here weren't blind: the calculation, and our rules for which values count, were refined after results on those cases had been seen, though nothing was fitted to them. Formation energies were checked only for 8 interstitial 3d metals in Si, and were 0.43 eV (16%) from measured ones on average, and mostly too low.", "formation_energies": "They are VASP's, all lowered by 0.06 eV, which is our DFT code's difference from it on single points at a charge of +1, each with its own elements. That is because VASP's PAW files here are lighter."}, "values": {"host_band_gap_in_HSE06_eV": 2.85, "stable_charges": [1, 0], "further_charges_may_be_stable": true, "transition_levels": [{"charges": "+1/0", "above_valence_band_eV": null, "below_conduction_band_eV": null}], "formation_energy_with_fermi_level_at_valence_band_top_eV": {"+1": 1.22, "0": null, "-1": 6.03}, "formation_energy_with_fermi_level_in_mid_gap_eV": 2.65, "growth_for_these_energies": {"favours_the_defect": "most", "chemical_potentials_from_elements_at_0_K_eV": {"Au": 0.0, "Sn": -3.41}, "in_equilibrium_with": ["elemental Au", "O₂ gas at 1000 K and 1 bar"]}, "unpaired_electrons": {"+1": 0, "0": 1}}, "bader_charges": {"method": "Bader's partition of r²SCAN's density in our DFT code, on VASP's structures and spins, in units of e. They are usually much smaller than formal charges.", "by_the_cell's_charge": {"+1": {"guest": 1.8, "atom_that_it_replaces": 2.63, "nearest_neighbours": [{"element": "O", "count": 6, "mean_charge": -1.09, "in_the_perfect_crystal": -1.31}]}}}, "second_code": {"method": "Our DFT code repeated the stable states in r²SCAN as single points on VASP's structures and spins, with its own PAW files and its own energies of the elements. It then searched each for a lower electronic state, with the spin free and the atoms held. The structures, the band edges, any change in a larger supercell and any hydrogen-like estimate are taken from the first calculation, so those aren't checked. For a localised carrier only the closed shell at its structure was repeated, since its energy is taken from that.", "formation_energy_from_the_elements_in_mid_gap": {"VASP_eV": 6.12, "dft_eV": 6.06, "difference_as_percent": -1.0}, "search_by_charge": {"+1": "It found no state more than 0.05 eV lower."}}}, "HSE06": {"method": {"name": "HSE06 supercell at one k-point, with the atoms relaxed from where r²SCAN left them after a search in PBEsol, and corrected for its size, with r²SCAN's changes of energy in a larger supercell of 144 atoms", "program": "Our DFT code, after the semilocal runs in VASP 6.6.1, with our own scripts for the search, the relaxations and the size correction", "known_error": "As it's run here, against 33 measured levels of 4d and 5d metals on a site (21 in Si or Ge), this method was 0.12 eV off on average, or 10% of the gap (32% at worst), and mostly too high, where guessing mid-gap is 26% off. Any that it didn't find in the gap (6) count as at its edge. That passed our mark. The tests of the method as it's run here weren't blind: the calculation, and our rules for which values count, were refined after results on those cases had been seen, though nothing was fitted to them."}, "values": {"host_band_gap_eV": 2.86, "stable_charges": [1, 0, -1], "further_charges_may_be_stable": true, "transition_levels": [{"charges": "+1/0", "above_valence_band_eV": 1.87, "below_conduction_band_eV": 0.99}, {"charges": "0/-1", "above_valence_band_eV": 2.57, "below_conduction_band_eV": 0.29}], "capture_of_a_carrier": {"charge_before": 0, "captures": "hole", "zero_phonon_line_eV": 1.87, "relaxation_energy_eV": 1.12, "mean_phonon_energy_meV": 61, "huang_rhys_factor": 18.3, "classical_barrier_to_nonradiative_capture_eV": 0.13, "emission_peak_if_radiative_eV": 0.75, "emission_width_at_300_K_eV": 0.68}}}, "DD-RSH-CAM": {"method": {"name": "DD-RSH-CAM supercell at one k-point, with the atoms relaxed from where r²SCAN left them after a search in PBEsol, and corrected for its size, with r²SCAN's changes of energy in a larger supercell of 144 atoms", "program": "Our DFT code, after the semilocal runs in VASP 6.6.1, with our own scripts for the search, the relaxations and the size correction", "known_error": "As it's run here, against 31 measured levels of 4d and 5d metals on a site (21 in Si or Ge), this method was 0.17 eV off on average, or 13% of the gap (32% at worst), and mostly too high, where guessing mid-gap is 25% off. Any that it didn't find in the gap (6) count as at its edge. That passed our mark. It gave no value for 2 more. The tests of the method as it's run here weren't blind: the calculation, and our rules for which values count, were refined after results on those cases had been seen, though nothing was fitted to them."}, "values": {"host_band_gap_eV": 4.14, "stable_charges": [1, 0, -1], "further_charges_may_be_stable": true, "transition_levels": [{"charges": "+1/0", "above_valence_band_eV": 2.57, "below_conduction_band_eV": 1.57}, {"charges": "0/-1", "above_valence_band_eV": 3.14, "below_conduction_band_eV": 1.0}], "capture_of_a_carrier": {"charge_before": 0, "captures": "hole", "zero_phonon_line_eV": 2.57, "relaxation_energy_eV": 1.24, "mean_phonon_energy_meV": 61, "huang_rhys_factor": 20.1, "classical_barrier_to_nonradiative_capture_eV": 0.36, "emission_peak_if_radiative_eV": 1.34, "emission_width_at_300_K_eV": 0.71}}}}, "agreement": "The functionals r²SCAN, HSE06 and DD-RSH-CAM agree that this defect can turn positive (a donor level), but not on whether it can also turn negative (an acceptor level): in r²SCAN it is stable at a charge of +1 and 0; in HSE06 and DD-RSH-CAM at +1, 0 and −1. A level counts here however deep it is, and needn't dope the crystal. Further charges may be stable in each. Of the levels that can be compared, (0/−1) differs most: HSE06 and DD-RSH-CAM put it 90% and 76% of the way up their gaps, and differ by 14% of the gap. Levels that aren't settled in r²SCAN are left out of this comparison, and may differ more. These results aren't independent: the hybrids start from r²SCAN's structures and spins, or from each other's, and try no other charge, and r²SCAN takes HSE06's band edges.", "formation_energy_from_the_elements_in_mid_gap": {"about": "The guest comes from its element at 0 K, and any atom that it replaces returns to its own, so no compound limits their chemical potentials. The Fermi level is in the middle of HSE06's gap, and each method has its own lowest charge there. The elements have r²SCAN's structures and magnetic orders in each method, but for weak moments and moves worth under 0.05 eV, and any change that r²SCAN found in a larger supercell is added in each. Unless it's noted otherwise, the r²SCAN and rev-vdW-DF2 values are VASP's, shifted by our DFT code's difference from it on single points in r²SCAN. The HSE06 value comes from the same code and supercells as its levels, with no dispersion forces. The rev-vdW-DF2 value comes from single points in VASP on r²SCAN's structures and spins, at each charge within 0.5 eV of the lowest in r²SCAN. HSE06's and rev-vdW-DF2's formation energies haven't been checked against measurements.", "r²SCAN": {"program": "VASP, shifted towards our DFT code", "charge": 1, "energy_eV": 6.06}, "HSE06": {"program": "our DFT code", "charge": 1, "energy_eV": 6.53, "by_charge_with_fermi_level_at_valence_band_top_eV": {"+1": 5.09, "0": 6.97, "−1": 9.54}}, "rev-vdW-DF2": {"program": "VASP, shifted towards our DFT code", "charge": 1, "energy_eV": 5.51}, "agreement": {"on_the_sign": "they agree", "spread_eV": 1.02, "spread_as_percent_of_the_mean_size": 17}}, "explaining_quantities": {"about": "These are for the first supercell, and the charges that came out stable, except those whose energy is only an estimate. Each functional relaxes from the last one's structure, and stops once it's predicted to gain under 8 meV more (16 in r²SCAN, after its first step), so distances may be a few hundredths of an Å off its own minimum, or still the last one's. One k-point can split bonds that should be equal, by as much as 6% for a soft centre in a narrow gap, and so a splitting of that size doesn't show a real distortion. A guest's move off its site may be false too. Orbitals are Kohn–Sham ones at the supercell's one k-point, which misses the band edges, and count from that functional's own valence-band top with no correction for the cell's charge, so they aren't transition levels. The nearest atoms needn't all be bonded.", "host_band_edges_on_r²SCAN's_structure_with_the_mean_potentials_aligned": {"r²SCAN": {"valence_band_top_eV": 0.0, "conduction_band_bottom_eV": 1.8}, "HSE06": {"valence_band_top_eV": -0.92, "conduction_band_bottom_eV": 1.93}}, "host_static_permittivity_in_r²SCAN_principal_values": [9.6, 12.0, 12.0], "r²SCAN": {"moments_and_shares": "within VASP's atomic spheres", "nearest_atoms_of_the_replaced_atom_Å": {"O": [2.06, 2.06, 2.07, 2.07, 2.07, 2.07]}, "by_charge": {"+1": {"no_atom_moved_in_this_functional": true, "nearest_atoms_Å": {"O": [2.0, 2.01, 2.01, 2.01, 2.01, 2.01]}, "guest_off_its_site_Å": 0.0, "largest_move_of_a_host_atom_Å": 0.06, "the_cell's_moment_μB": 0, "highest_filled_orbital": {"eV": -0.18, "percent_on_the_guest": 0}, "lowest_empty_orbital": {"eV": 1.66, "percent_on_the_guest": 41}}, "0": {"is_settled": false, "nearest_atoms_Å": {"O": [2.02, 2.02, 2.04, 2.04, 2.18, 2.18]}, "guest_off_its_site_Å": 0.0, "largest_move_of_a_host_atom_Å": 0.11, "percent_of_the_trapped_carrier_on_the_guest": 37}}}, "HSE06": {"moments_and_shares": "Hirshfeld's and Voronoi's, in our DFT code", "nearest_atoms_of_the_replaced_atom_Å": {"O": [2.06, 2.06, 2.06, 2.06, 2.06, 2.06]}, "by_charge": {"+1": {"nearest_atoms_Å": {"O": [2.0, 2.0, 2.0, 2.0, 2.0, 2.0]}, "guest_off_its_site_Å": 0.0, "largest_move_of_a_host_atom_Å": 0.07, "the_cell's_moment_μB": 0, "highest_filled_orbital": {"eV": -0.17, "percent_on_the_guest": 0}, "lowest_empty_orbital": {"eV": 3.04, "percent_on_the_guest": 35}}, "0": {"nearest_atoms_Å": {"O": [2.01, 2.01, 2.02, 2.02, 2.19, 2.19]}, "guest_off_its_site_Å": 0.0, "largest_move_of_a_host_atom_Å": 0.13, "the_cell's_moment_μB": 1, "moment_on_the_guest_μB": 0.41, "highest_filled_orbital": {"eV": 1.1, "percent_on_the_guest": 33}, "lowest_empty_orbital": {"eV": 3.25, "percent_on_the_guest": 39}}, "-1": {"nearest_atoms_Å": {"O": [2.13, 2.13, 2.16, 2.16, 2.16, 2.16]}, "guest_off_its_site_Å": 0.0, "largest_move_of_a_host_atom_Å": 0.1, "the_cell's_moment_μB": 2, "moment_on_the_guest_μB": 1.0, "highest_filled_orbital": {"eV": 1.54, "percent_on_the_guest": 37}, "lowest_empty_orbital": {"eV": 3.85, "percent_on_the_guest": 24}}}}, "DD-RSH-CAM": {"moments_and_shares": "Hirshfeld's and Voronoi's, in our DFT code", "nearest_atoms_of_the_replaced_atom_Å": {"O": [2.06, 2.06, 2.06, 2.06, 2.07, 2.07]}, "by_charge": {"+1": {"nearest_atoms_Å": {"O": [1.99, 1.99, 1.99, 1.99, 1.99, 2.0]}, "guest_off_its_site_Å": 0.0, "largest_move_of_a_host_atom_Å": 0.07, "the_cell's_moment_μB": 0, "highest_filled_orbital": {"eV": -0.17, "percent_on_the_guest": 0}, "lowest_empty_orbital": {"eV": 4.53, "percent_on_the_guest": 35}}, "0": {"nearest_atoms_Å": {"O": [2.02, 2.02, 2.01, 2.01, 2.2, 2.2]}, "guest_off_its_site_Å": 0.0, "largest_move_of_a_host_atom_Å": 0.14, "the_cell's_moment_μB": 1, "moment_on_the_guest_μB": 0.41, "highest_filled_orbital": {"eV": 1.02, "percent_on_the_guest": 30}, "lowest_empty_orbital": {"eV": 4.74, "percent_on_the_guest": 38}}, "-1": {"nearest_atoms_Å": {"O": [2.14, 2.14, 2.16, 2.16, 2.16, 2.16]}, "guest_off_its_site_Å": 0.0, "largest_move_of_a_host_atom_Å": 0.1, "the_cell's_moment_μB": 2, "moment_on_the_guest_μB": 1.02, "highest_filled_orbital": {"eV": 1.33, "percent_on_the_guest": 32}, "lowest_empty_orbital": {"eV": 5.26, "percent_on_the_guest": 12}}}}}, "structure": {"host": {"relaxed_in": "r²SCAN", "relaxed_by": "our DFT code", "cell": {"a": 4.759, "c": 3.201}, "sites": [["Sn", "2a", 0, 0, 0], ["O", "4f", 0.3059, 0.3059, 0]], "starting_structure": "a measured one from the Crystallography Open Database"}, "defect_in_r²SCAN": {"supercell_vectors_Å": [[9.519, 0.0, 0.0], [0.0, 9.519, 0.0], [0.0, 0.0, 9.603]], "the_16_nearest_atoms_from_the_guest_by_charge_Å": {"+1": [["O", 1.42, 1.41, 0.0], ["O", 0.89, -0.9, -1.55], ["O", -0.9, 0.9, -1.56], ["O", -1.42, -1.42, 0.0], ["O", -0.9, 0.9, 1.56], ["O", 0.9, -0.9, 1.56], ["Sn", 0.0, 0.0, -3.21], ["Sn", 0.0, 0.0, 3.21], ["O", -1.45, 3.3, 0.0], ["O", 3.3, -1.45, 0.0], ["O", -3.3, 1.45, 0.0], ["O", 1.46, -3.3, 0.0], ["Sn", 2.37, 2.37, 1.62], ["Sn", 2.37, 2.37, -1.61], ["Sn", -2.37, -2.37, -1.61], ["Sn", -2.37, -2.37, 1.62]], "0, not settled": [["O", 1.43, 1.43, 0.0], ["O", -1.43, -1.43, 0.0], ["O", 0.9, -0.9, 1.59], ["O", -0.9, 0.9, -1.59], ["O", 0.96, -0.96, -1.7], ["O", -0.96, 0.96, 1.7], ["Sn", 0.02, -0.01, -3.21], ["Sn", -0.01, 0.02, 3.21], ["O", 1.46, -3.31, -0.01], ["O", -3.31, 1.46, 0.01], ["O", -1.46, 3.31, 0.01], ["O", 3.31, -1.46, -0.01], ["Sn", 2.38, -2.37, 1.58], ["Sn", -2.37, 2.38, -1.58], ["Sn", -2.37, -2.36, 1.61], ["Sn", 2.36, 2.37, 1.61]]}}}, "notes": {"on all the methods": ["Charges from +1 to −3 were calculated, in a supercell of 72 atoms whose images lie 9.5 Å apart. There, at one mean-value k-point, away from Γ, VASP relaxed 28 defect structures with PBEsol, and then, with r²SCAN, the best at each charge that the defect held. A relaxation stops, often at its first step in the second functional, once it is predicted to gain under 4 meV more in the first or 8 meV in the second (16 after its first step), and that gain is counted. One that runs out of steps may have up to 50 meV left. The size correction (after Kumagai and Oba) uses a static permittivity of 9.6 to 12.0 by axis. Of the structures in PBEsol, 8 began from random distortions, at charges of +1 and −1. Where PBEsol left other forms near the best there, the lowest few were relaxed in r²SCAN too. That stage found no clearly lower state that is counted.", "Only the nearest neighbours are listed, so longer bonds may be left out.", "Every value leaves out spin–orbit coupling, which in r²SCAN hardly changes the host's gap. It is strong in the 5d shell of Au, so any level or spin that involves that shell is less sure.", "The host was relaxed with its symmetry kept. On a coarser k-mesh that both codes took, VASP's gap with the supercell's PAW files differs from our DFT code's in HSE06 by −0.016 eV (−0.5%), and in DD-RSH-CAM by −0.038 eV (−0.9%).", "DD-RSH-CAM's share of exact exchange comes from the electronic permittivity in r²SCAN, and wasn't made self-consistent. Fitted to the screening in the random-phase approximation on r²SCAN's bands, its inverse range is 1.46 Å⁻¹.", "The search can still miss a lower structure. In 91 settled defects of a random sample, twelve further random starting structures at each charge that they held lowered the least energy at some Fermi level by over 0.1 eV in 11, in r²SCAN's first supercell. The median of those falls was 0.4 eV (17% of the gap), and the largest 1.9 eV. Counting unstable charges too, 27 of 424 states fell by over 0.1 eV. This record's values include no such further random structures.", "To scale any error here, 0.1 eV is 3.5% of this crystal's gap in HSE06. The tests and other runs of ours that the methods' notes cite mostly used earlier builds of the programs."], "on r²SCAN": ["Aligned by the mean electrostatic potential, HSE06's valence-band top lies 0.92 eV below r²SCAN's, and its conduction-band bottom 0.13 eV above r²SCAN's, whose gap is 1.80 eV with the supercell's settings. Unless it is said below, a deep level stays put while those edges move, so its depth changes by that edge's shift.", "With r²SCAN, VASP also relaxed the states that are stable or nearly so in a larger supercell, of 144 atoms whose images lie 13.5 Å apart, and corrected them likewise. That changed their energies by +0.05 eV at +1 and 0.00 eV at 0 with the electron trapped. The results include those changes, while the structures and the relaxation that follows a capture are the first cell's. Any other charge takes the change of the nearest one that was repeated without a trapped carrier. Counting from the valence-band top, the first cell alone gave (+1/0) at 1.50 eV. Not all of that is settled.", "It isn't known whether the defect can turn negative.", "At a charge of +1, it has 6 O at 2.01 Å, where Sn had 6 O at 2.06 Å. At a charge of 0 the defect has the localised electron. 37% of its orbital is on one Au, with 35% in all on two O nearby. The Au's 6 bonds to O, of 2.01 Å, lengthen by between 0.01 and 0.17 Å.", "The following capture's numbers are only for information, and aren't settled, since the energy of one of its two charges isn't. At a charge of 0 the defect can capture a hole from the valence-band top, which frees 1.45 eV. The atoms then move, by 1.5 amu^½ Å in mass-weighted distance, and give 0.81 eV to phonons, so the emission peaks at 0.64 eV. Of that relaxation, 0.27 eV is the correction for the cell's size, mostly for the ions' polarisation beyond it. The motion and its forces are only those within the cell. By the forces that set off that motion, the phonons' mean energy is 59 meV, and so the Huang–Rhys factor is 14. That makes the band 0.51 eV wide at half its height in the cold, and 0.57 eV at 300 K. The two states' parabolas cross 0.13 eV up, which is the classical barrier to capture without light. Any error in HSE06's gap passes into these energies.", "Where Au has a partly filled d or f shell, its levels are less sure, since r²SCAN misplaces such a shell.", "At a charge of 0 the electron settles deeply on Au, whose empty levels r²SCAN may put far too low, so that charge's energy and levels aren't settled.", "These numbers aren't settled, and are only for information. With the Fermi level at the valence-band top, the formation energy came out at 2.67 eV at a charge of 0. A localised carrier's energy is from an orbital of the distorted cell without it, and moves with its band edge from r²SCAN to HSE06. Counted from the valence-band top, the runs put the level (+1/0) at 1.45 eV.", "With the Fermi level at the valence-band top, the formation energy is 9.88 eV at a charge of −2. By these runs that charge is never stable, and in a larger cell the defect may not keep it.", "O₂ is taken as no richer than at 1000 K and 1 bar, and all else is at 0 K.", "HSE06 often makes so wide a gap too narrow, by a few tenths of an eV or, in the widest, by over 2 eV, so levels may lie further from one edge or both than is given, and one just inside the true gap may be missed. The edges' error also passes into the formation energies of charged states, and of those with a shallow or localised carrier.", "The chemical potentials rest on energies at 0 K in r²SCAN, by our DFT code, of the elements, the host and any competing phases, each relaxed within its symmetry and searched for lower magnetic states in small cells. Those phases were picked from lists of known and predicted crystals by earlier calculations and learned potentials' estimates, so one may have been missed. Unmeasured cells that seem to be only the host with a little of the guest weren't counted."], "on HSE06": ["Our DFT code then relaxed the perfect cell and five of the defect's structures in HSE06, on the same lattice. The perfect cell's atoms hardly moved. The valence-band top and the gap of 2.86 eV are HSE06's by our DFT code for the crystal's own cell, whose atoms were relaxed likewise, but on a k-mesh and with its symmetry kept. That widened the gap by 0.01 eV.", "At each structure's end our DFT code searched for a lower electronic state, with the net spin free. The atoms were held in that search, so it can miss a state that is lower only once they have moved. For the states that count it found none more than 0.03 eV lower.", "With r²SCAN, VASP also relaxed the states that are stable or nearly so in a larger supercell, of 144 atoms whose images lie 13.5 Å apart, and corrected them likewise. That changed their energies by +0.05 eV at +1 and 0.00 eV at 0. HSE06 wasn't run in that cell, and its energies at those charges are given the same changes. Any other charge takes the change of the nearest one that was repeated without a trapped carrier. Where its own electron is spread and not trapped, that state takes the change of the one without it.", "As the Fermi level rises through the gap, the defect's charge goes from +1 to 0, then −1. (+1/0) lies 1.87 eV above the valence-band top and 0.99 eV below the conduction-band bottom. (0/−1) lies 2.57 eV above the valence-band top and 0.29 eV below the conduction-band bottom.", "Counting from the valence-band top, the study from r²SCAN's energies, in HSE06's gap of 2.85 eV on r²SCAN's structure, has (+1/0) at 1.45 eV. That study's energy at a charge of 0 isn't plain r²SCAN's, whose self-interaction tends to spread a carrier. The trapped electron's energy is taken from its orbital, as calculated in the same structure without that carrier. Not all of that study's levels are settled.", "At a charge of −1, with two unpaired electrons and 50% of the atoms' spin on one Au, it has 6 O at 2.13 to 2.16 Å, where Sn had 6 O at 2.06 Å. At a charge of 0, with one unpaired electron and 82% of the atoms' spin on one Au and two O, it has 6 O at 2.01 to 2.19 Å, where Sn had 6 O at 2.06 Å. At a charge of +1, it has 6 O at 2.00 Å, where Sn had 6 O at 2.06 Å.", "The defect's own relaxation in HSE06 gained 0.01 eV at +1, 0.01 eV at 0, 0.00 eV at −1 and 0.04 eV at −2. With self-interaction taken out, the study in r²SCAN traps an electron 1.40 eV from the conduction-band bottom, at a charge of 0. Methods can differ by half an eV or more on such a carrier, even on one structure.", "At a charge of 0 the defect can capture a hole from the valence-band top, which frees 1.87 eV. The atoms then move, by 1.6 amu^½ Å in mass-weighted distance, and give 1.12 eV to phonons, so the emission peaks at 0.75 eV. Of that relaxation, 0.31 eV is the correction for the cell's size, mostly for the ions' polarisation beyond it. The motion and its forces are only those within the cell. By the forces that set off that motion, the phonons' mean energy is 61 meV, and so the Huang–Rhys factor is 18. That makes the band 0.62 eV wide at half its height in the cold, and 0.68 eV at 300 K. The two states' parabolas cross 0.13 eV up, which is the classical barrier to capture without light. Any error in HSE06's gap passes into these energies. Stiff modes rule the phonons' mean energy, so the Huang–Rhys factor is a lower bound. This isn't the light of a transition within Au's own d or f shells, which wasn't calculated. This hybrid's light, as it's calculated here, wasn't checked against measurement.", "Where Au has a partly filled d or f shell, its levels are less sure, since its starting structures and spins come from semilocal functionals, and a hybrid too can misplace such a shell.", "No starting structure put a second electron into the first one's distortion, so a state with two may lie lower than any here, which would deepen its level or add one.", "HSE06 often makes so wide a gap too narrow, by a few tenths of an eV or, in the widest, by over 2 eV, so levels may lie further from one edge or both than is given, and one just inside the true gap may be missed."], "on DD-RSH-CAM": ["Our DFT code then relaxed the perfect cell and six of the defect's structures in DD-RSH-CAM, on the same lattice. The perfect cell's atoms moved by up to 0.01 Å, which gained 0.02 eV, and the defect's structures were given the same moves beforehand. The valence-band top and the gap of 4.14 eV are DD-RSH-CAM's by our DFT code for the crystal's own cell, whose atoms were relaxed likewise, but on a k-mesh and with its symmetry kept. That widened the gap by 0.02 eV. DD-RSH-CAM's share of exact exchange falls from 100% at short range to 24% at long range, which is the inverse of the crystal's electronic permittivity, and is half way between at 0.3 Å.", "At each structure's end our DFT code searched for a lower electronic state, with the net spin free. The atoms were held in that search, so it can miss a state that is lower only once they have moved. For the states that count it found none more than 0.03 eV lower.", "With r²SCAN, VASP also relaxed the states that are stable or nearly so in a larger supercell, of 144 atoms whose images lie 13.5 Å apart, and corrected them likewise. That changed their energies by +0.05 eV at +1 and 0.00 eV at 0. DD-RSH-CAM wasn't run in that cell, and its energies at those charges are given the same changes. Any other charge takes the change of the nearest one that was repeated without a trapped carrier. Where its own electron is spread and not trapped, that state takes the change of the one without it.", "As the Fermi level rises through the gap, the defect's charge goes from +1 to 0, then −1. (+1/0) lies 2.57 eV above the valence-band top and 1.57 eV below the conduction-band bottom. (0/−1) lies 3.14 eV above the valence-band top and 1.00 eV below the conduction-band bottom.", "Counting from the valence-band top, the study from r²SCAN's energies, in HSE06's gap of 2.9 eV, has (+1/0) at 1.45 eV. That puts (+1/0) 1.40 eV below HSE06's conduction-band bottom. That study's energy at a charge of 0 isn't plain r²SCAN's, whose self-interaction tends to spread a carrier. The trapped electron's energy is taken from its orbital, as calculated in the same structure without that carrier. Not all of that study's levels are settled.", "At a charge of −1, with two unpaired electrons and 51% of the atoms' spin on one Au, it has 6 O at 2.16 Å, where Sn had 6 O at 2.06 Å. At a charge of 0, with one unpaired electron and 85% of the atoms' spin on one Au and two O, it has 6 O at 2.01 to 2.20 Å, where Sn had 6 O at 2.06 Å. At a charge of +1, it has 6 O at 1.99 Å, where Sn had 6 O at 2.06 Å.", "The defect's own relaxation in DD-RSH-CAM gained 0.02 eV at +1, 0.02 eV at 0, 0.01 eV at −1 and 0.07 eV at −2. With self-interaction taken out, the study in r²SCAN traps an electron 1.40 eV from the conduction-band bottom, at a charge of 0. Methods can differ by half an eV or more on such a carrier, even on one structure.", "At a charge of 0 the defect can capture a hole from the valence-band top, which frees 2.57 eV. The atoms then move, by 1.7 amu^½ Å in mass-weighted distance, and give 1.24 eV to phonons, so the emission peaks at 1.34 eV. Of that relaxation, 0.32 eV is the correction for the cell's size, mostly for the ions' polarisation beyond it. The motion and its forces are only those within the cell. By the forces that set off that motion, the phonons' mean energy is 61 meV, and so the Huang–Rhys factor is 20. That makes the band 0.65 eV wide at half its height in the cold, and 0.71 eV at 300 K. The two states' parabolas cross 0.36 eV up, which is the classical barrier to capture without light. Any error in DD-RSH-CAM's gap passes into these energies. Stiff modes rule the phonons' mean energy, so the Huang–Rhys factor is a lower bound. This isn't the light of a transition within Au's own d or f shells, which wasn't calculated. This hybrid's light, as it's calculated here, wasn't checked against measurement.", "Where Au has a partly filled d or f shell, its levels are less sure, since its starting structures and spins come from semilocal functionals, and a hybrid too can misplace such a shell.", "No starting structure put a second electron into the first one's distortion, so a state with two may lie lower than any here, which would deepen its level or add one.", "In our tests on oxides of Zn, Cd or main-group metals, DD-RSH-CAM's gap was usually wider than the measured one, in nine of them by 0.7 eV on average. So this gap may be too wide, and levels may lie nearer one edge or both than is given."]}, "run_times": ["HSE06 single point, with a search for lower states, in our DFT code (72 atoms): 282 s on 8 vCPUs (AMD EPYC).", "HSE06 relaxation, with a search for lower states, in our DFT code (72 atoms): 135 s on 8 vCPUs (AMD EPYC).", "HSE06 band edges of the host in our DFT code (6 atoms): 7 s on 16 vCPUs (AMD EPYC).", "HSE06 relaxation of the host's own cell in our DFT code (6 atoms): 16 s on 8 vCPUs (AMD EPYC).", "HSE06 band edges of the host in our DFT code (6 atoms): 15 s on 8 vCPUs (AMD EPYC).", "HSE06 relaxation, with a search for lower states, in our DFT code, 5 runs (72 atoms): 14 to 29 s each on one H200.", "DD-RSH-CAM single point, with a search for lower states, in our DFT code (72 atoms): 334 s on 8 vCPUs (AMD EPYC).", "DD-RSH-CAM relaxation, with a search for lower states, in our DFT code (72 atoms): 217 s on 8 vCPUs (AMD EPYC).", "DD-RSH-CAM band edges of the host in our DFT code (6 atoms): 11 s on 16 vCPUs (AMD EPYC).", "DD-RSH-CAM relaxation of the host's own cell in our DFT code (6 atoms): 16 s on 8 vCPUs (AMD EPYC).", "DD-RSH-CAM band edges of the host in our DFT code (6 atoms): 15 s on 8 vCPUs (AMD EPYC).", "DD-RSH-CAM relaxation, with a search for lower states, in our DFT code, 6 runs (72 atoms): 22 to 59 s each on one H200.", "HSE06 single point, with a search for lower states, in our DFT code (72 atoms): 10 s on one H200.", "DD-RSH-CAM single point, with a search for lower states, in our DFT code (72 atoms): 17 s on one H200.", "HSE06 single point of a reference in our DFT code, 2 runs (1 to 2 atoms): 15 to 22 s each on 8 vCPUs (AMD EPYC).", "r²SCAN single point, with a search for lower states, in our DFT code, 3 runs (72 atoms): 32 to 54 s each on 8 vCPUs (AMD EPYC).", "r²SCAN single point of a reference in our DFT code, 2 runs (1 to 2 atoms): 3 to 7 s each on 8 vCPUs (AMD EPYC, Intel Xeon)."]}